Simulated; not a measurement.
{"formula": "CsHoS2", "space_group": "R-3m", "property": "Bader charges", "method": {"name": "r²SCAN+rVV10, with Bader's analysis of the density", "program": "our DFT code", "known_error": "In our tests on ten compounds of lanthanides with 4f in the core, our DFT code's charge on the lanthanide was 0.03 to 0.08 e higher than VASP's, and no other element's differed by more."}, "notes": ["A Bader charge is not an oxidation state: in a salt it's usually smaller, and in an alloy it also counts how the atoms share the space.", "Our own script averages the atoms' charges, and gives any maximum of the density on a bond between two like atoms of a non-metal or metalloid to those atoms.", "The remaining notes are on the crystal's structure and ground state.", "Ho is calculated as trivalent, with its 4f electrons held in the core, so their moment and levels are left out. Its PAW file is pslibrary's, regenerated with an added f projector that was set by agreement with VASP.", "The gap in r²SCAN+rVV10 is usually too narrow, but the 4f levels that are left out, above all Pr's and Tb's, can really lie inside a wide gap, and make the real one narrower still."], "values": {"mean_charges_e": {"Cs": 0.78, "Ho": 1.98, "S": -1.38}, "mean_basin_volumes_Å3": {"Cs": 34.5, "Ho": 15.4, "S": 31.5}}, "structure": {"cell": {"a": 4.032, "c": 24.042}, "sites": [["Cs", "3a", 0, 0, 0], ["Ho", "3b", 0, 0, 0.5], ["S", "6c", 0, 0, 0.2274]], "relaxed_in": "r²SCAN+rVV10", "starting_structure": "a calculated one from the Materials Project"}, "ground_state": {"method": "r²SCAN+rVV10", "program": "our DFT code", "energy_above_hull_meV_per_atom": 0, "magnetic_order_without_4f_moments": "none"}, "run_times": {"this_property": ["Our DFT code, r²SCAN+rVV10 single point with Bader charges (4 atoms, 392 k-points): 8 s on 4 vCPUs (AMD EPYC)."]}}